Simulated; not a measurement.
{"formula": "LaNiAl4", "space_group": "Cmcm", "property": "optical response and colour of a metal", "method": {"name": "r²SCAN", "program": "dft", "known_error": "In our tests on 21 metals, its reflectance near 633 nm missed the measured one by 4 percentage points in the median, but by 19 to 28 in copper, TiN and AuAl₂, and in an earlier test by 38 in VN."}, "notes": ["The spectrum is that of independent particles, without local fields or spin–orbit coupling. The free electrons' damping isn't calculated, but taken as 0.1 eV. The transitions between bands are smeared by 0.1 eV, and their lifetimes, which would smooth peaks and dips, are left out.", "A reflectance is a flat surface's at normal incidence, and the colour is that of its mirror reflection in daylight. They and ε are means over polarisations. The film is free-standing and has that mean ε, and the sunlight is AM1.5G. The sphere is far smaller than the wavelength, and a value for a range is a mean over photon energy.", "r²SCAN misplaces the f levels of La, so the transitions from or to them are unreliable.", "The lowest plasmon is taken as the first energy at which ε₁ rises through zero with an ε₂ under 2, or under 5 if that zero is sharp. The strongest peak of energy loss can lie far higher. Over 8 eV ε₁ often grazes zero, so the plasmon can be many eV wide, and another zero could have counted. Its energy hasn't been tested against measurement."], "caution": "The crystal's structure or ground state is in some doubt; see the notes after the results.", "structure": {"cell": {"a": 4.145, "b": 15.921, "c": 6.676}, "sites": [["La", "4c", 0, 0.3857, 0.25], ["Ni", "4c", 0, 0.7255, 0.25], ["Al", "4a", 0, 0, 0], ["Al", "4c", 0, 0.5809, 0.25], ["Al", "8f", 0, 0.1932, 0.0555]], "relaxed_in": "r²SCAN", "starting_structure": "a calculated one from the Alexandria database"}, "values": {"unscreened_plasma_energy_of_free_electrons_eV": 4.05, "least_unscreened_plasma_energy_over_polarisations_eV": 3.11, "polarisation_of_plasmon_and_onset": "along a", "lowest_plasmon_eV": 14.56, "interband_onset_eV": null, "reflectance_percent": {"450 nm": 57, "550 nm": 57, "633 nm": 58, "650 nm": 58}, "permittivity_at_633_nm": {"ε1": -1.6, "ε2": 25}, "interband_ε2": {"0.5 eV": 68, "0.75 eV": 45, "1 eV": 34, "1.25 eV": 31, "1.5 eV": 28, "2 eV": 24, "3 eV": 17, "5 eV": 8.7}, "plasmonic_quality_−ε1/ε2_at_633_nm": 0.07, "colour_CIELAB": {"L*": 80, "a*": 0, "b*": 1, "C*": 1}, "sunlight_absorbed_by_an_opaque_piece_percent": 39, "daylight_through_a_10_nm_film_percent": 19, "width_of_hyperbolic_range_eV": 0.0, "absorption_of_a_small_sphere_in_water_um2_per_um3": {"400 to 700 nm": 13, "700 to 1350 nm": 4.7}, "mean_interband_ε2_from_800_to_2500_nm": 39}, "ground_state": {"method": "r²SCAN", "program": "dft", "energy_above_hull_meV_per_atom": 33, "magnetic_order": "none"}, "notes_on_the_results": {"notes": ["The free electrons' plasma energy is 4.05 eV (4.9 along a, 3.1 along b and 4.0 along c). The plasmon is given for light polarised along a, where the crystal conducts best. With the transitions between bands, the lowest plasmon lies at 14.56 eV, where that polarisation's ε₁ rises through zero and ε₂, with the free electrons' part, is 0.32.", "For light polarised along a, the ε₂ of the transitions between bands is already over 1 at 0.3 eV, the lowest energy that is looked at, so no onset is given. A clear window, in which it stays under 1 just above the plasmon, is looked for only where the plasmon lies under 5 eV.", "At 633 nm, by axis, ε is −3.4 + 20i along a, 0.98 + 28i along b and −2.5 + 27i along c. Depending on the polarisation, it reflects 57% along a, 58% along b and 60% along c, a contrast of 3 points.", "The absorption of a small sphere of it in water has no strong, clear peak between 0.5 and 5 eV, but rises to 61 μm² per μm³ by 5 eV. The sphere's plasmon needs ε₁ near −3.5 and a small ε₂.", "From 0.93 eV to 2.01 eV, ε₁ is negative for one polarisation and positive for another, and that is the widest of several such stretches. But to count as hyperbolic it has to be larger in size than ε₂ in both, and no such range is 0.05 eV wide. Within that stretch it comes nearest at 1.11 eV, where ε is −14 + 30i along a, −2.8 + 37i along b and 5.8 + 34i along c.", "The remaining notes are on the crystal's structure and ground state.", "Learned potentials relaxed some other structures of this formula and put them higher, and DFT didn't calculate them, so one may still be lower."]}, "run_times": {"this_property": ["r²SCAN single point with independent-particle optics (12 atoms, 360 k-points, 180-point k-mesh for the optics, 141 bands, k·p interpolation between the k-points): 2.4 min on 4 vCPUs (AMD EPYC)."]}}